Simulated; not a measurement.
{"molecule": "TeHI", "what": "The cross section and rate for the ionisation of hydridoiodotellurium by electrons, with its polarisability, in the gas", "formula": "HITe", "about": "Each species is calculated as one molecule in vacuum, in its lowest form found. Molecules are chosen to fill series, and some have never been made.", "series": ["The ions of MHI, in the gas", "The ions of TeHX, in the gas", "The ions of TeH₂₋ₙIₙ, in the gas"], "method": {"structure": "The lowest form found of the neutral, a singlet, from starts that the learned potential OrbMol-v2 proposed. It was relaxed in ωB97X-D3(BJ), in PySCF.", "cross_section": "The binary-encounter-Bethe (BEB) model of Kim and Rudd (Phys. Rev. A 50, 3954), a formula with no fitted constant, on the binding and kinetic energies of Hartree–Fock orbitals from PySCF 2.15.1. Those are in def2-TZVP. The level with the largest share (92%) of the orbital that ωB97X-D3(BJ)'s ion lacks is moved to ωB97M-V's vertical ionisation energy, as is any that lies above that, and the others keep Hartree–Fock's energies, which are often too deep. The rates depend strongly on those levels, so they're rougher than the peak. It's the total over all the ions that a collision gives, but leaves out excitation followed by autoionisation. Orbitals of like energies are listed together. Atoms beyond Ne have that basis uncontracted, and SBKJC core potentials, after Huo and Kim (Chem. Phys. Lett. 319, 576). Ionisation from those cores is left out.", "on_G₀W₀'s_levels": "The same sum, on ωB97X-D3(BJ)'s orbitals in that basis, with their binding energies from PySCF's G₀W₀ (density-fitted, by analytic continuation), and with no level moved. Each estimates a band of the photoelectron spectrum, without spin–orbit coupling, though beyond about 20 eV a real band often breaks up into satellites. Levels that DFT puts deeper than 40 eV only keep DFT's energies, and are marked so. A level's make-up is Löwdin's, in the free atoms' orbitals.", "dipole_and_polarisability": "ωB97M-V without its VV10 term, in PySCF, with all electrons in x2c-TZVPPall and diffuse functions. The polarisability is the electronic part alone, from the dipole in small static fields."}, "checks_against_measurements": ["On 13 measured peak cross sections of main-group molecules (etchants, CO2 and halides of Si, Ga, Ge and Sn), BEB on Hartree–Fock's levels is off by a mean of 1.54 Å² (20.6%), and it misses the limits that were set beforehand (20% in values, 50% in their differences, and 85% of those with the right sign). Its mean signed error is -9.8%, and its largest is 3.71 Å². Its differences between related molecules are 38% off, and 10 of the 11 that are clearly not zero have the right sign. On those 13, BEB on G₀W₀'s levels is off by 22.7%, and misses the limits too. On 7 more (alcohols, oxides of nitrogen and C2H2), which are too few to judge, the two are off by 12.5% and 20.6%, or 16.1% and 19.5% with a rough value for SiMe4.", "The rates, and the cross sections away from the peak, aren't checked.", "On 240 measured photoelectron bands up to 20 eV, of 50 small closed-shell molecules with no metal (matched in order), G₀W₀ is off by a mean of 0.24 eV (1.6%) and at most 1.0 eV, which passes the limit of 3% that was set beforehand. On 58 measured first bands of closed shells, many with heavy atoms, G₀W₀ is off by a mean of 0.15 eV (1.3%) and at most 0.5 eV, which passes the limit of 3% that was set beforehand. Radicals' aren't checked.", "On 16 measured polarisabilities (of hydrides, halides, three metallocenes and OsO4), ωB97M-V is off by a mean of 0.31 Å³ (3.6%), which passes the limit of 6% that was set beforehand, as do its trends. It had no case like this one, so this counts as unchecked."], "vertical_ionisation_energy_eV": {"ωB97M-V": 8.53, "PBE0-D3(BJ)": 8.4, "r²SCAN-D4": 8.32, "B2GP-PLYP-D3(BJ)": 8.4, "CCSD(T)": 8.45}, "Hartree–Fock_orbitals_[binding_eV,kinetic_eV,electrons]": [[8.5, 12.8, 2, "moved to the ionisation energy"], [10.2, 13.7, 2], [11.2, 11.6, 2], [11.7, 12.7, 2], [13.7, 12.9, 2], [21.7, 10.9, 2], [25.3, 8.8, 2]], "BEB_cross_section_Å²": {"10 eV": 0.467, "12 eV": 1.57, "15 eV": 3.78, "20 eV": 6.62, "30 eV": 9.61, "50 eV": 11.1, "70 eV": 10.7, "100 eV": 9.69, "200 eV": 6.91, "500 eV": 3.74, "1000 eV": 2.19}, "its_peak": {"eV": 52, "Å²": 11.1}, "BEB_rate_coefficient_for_Maxwellian_electrons_m³_per_s": {"kT = 2 eV": {"value": 7.8e-16, "with_the_methods'_highest_and_lowest_ionisation_energies": [7.8e-16, 8.5e-16]}, "kT = 3 eV": {"value": 5e-15, "with_the_methods'_highest_and_lowest_ionisation_energies": [5e-15, 5.3e-15]}, "kT = 5 eV": {"value": 2.6e-14, "with_the_methods'_highest_and_lowest_ionisation_energies": [2.6e-14, 2.7e-14]}, "kT = 10 eV": {"value": 1e-13, "with_the_methods'_highest_and_lowest_ionisation_energies": [1e-13, 1.1e-13]}}, "on_G₀W₀'s_levels": {"G₀W₀_levels_[binding_eV,kinetic_eV,electrons,make-up]": [[8.4, 13.1, 2, "70% Te 5p, 29% I 5p"], [10.0, 13.9, 2, "89% I 5p"], [10.7, 11.7, 2, "70% I 5p, 29% Te 5p"], [11.6, 12.8, 2, "47% I 5p, 42% Te 5p"], [13.2, 13.1, 2, "44% Te 5p, 31% H 1s"], [19.4, 11.1, 2, "50% Te 5s, 31% I 5s"], [22.1, 9.0, 2, "61% I 5s, 28% Te 5s"]], "BEB_cross_section_Å²": {"10 eV": 0.535, "12 eV": 1.85, "15 eV": 4.22, "20 eV": 7.17, "30 eV": 10.4, "50 eV": 11.8, "70 eV": 11.4, "100 eV": 10.3, "200 eV": 7.3, "500 eV": 3.93, "1000 eV": 2.3}, "its_peak": {"eV": 50, "Å²": 11.8}, "BEB_rate_coefficient_for_Maxwellian_electrons_m³_per_s": {"kT = 2 eV": 9e-16, "kT = 3 eV": 5.6e-15, "kT = 5 eV": 2.8e-14, "kT = 10 eV": 1.1e-13}, "agreement": "Its first level, at 8.39 eV, is 2% below ωB97M-V's vertical ionisation energy without its spin–orbit shift. Its peak is 7% above that on Hartree–Fock's levels, and its rate at kT = 3 eV is 13% above theirs."}, "in_ωB97M-V": {"dipole_moment_D": 1.06, "mean_polarisability_Å³": 11.4}, "atoms_in_ωB97X-D3(BJ)_Å": "Te 0.000 0.000 0.000; H -0.343 -0.373 1.571; I 2.185 -1.494 -0.054", "run_times": ["ωB97X-D3(BJ) relaxations of a neutral species, with its vibrations, and its single points in four functionals and with spin–orbit coupling, and its ions at that structure, its Hartree–Fock orbitals and its dipole in small fields, in PySCF (3 atoms): 168 s on 4 vCPUs (AMD EPYC).", "ωB97X-D3(BJ) single points of a neutral and its cation, with the neutral's Hartree–Fock orbitals and G0W0 levels, in PySCF (3 atoms): 19 s on 4 vCPUs (AMD EPYC)."]}